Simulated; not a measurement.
{"formula": "FrBi(SO4)2", "space_group": "R-3", "property": "electric field gradients and quadrupole couplings", "method": {"name": "r²SCAN", "program": "dft", "known_error": "In our tests on 74 crystals, 83 quadrupole couplings of various elements lay typically 10% from the measured ones, and within 25% four times in five, though small ones can be far off."}, "notes": ["The gradients are for atoms at rest. Vzz is the tensor's principal value of largest size. A coupling is the size of eQVzz/h, for the isotope's tabulated quadrupole moment Q (Stone, IAEA, INDC(NDS)-0833, 2021, and for Bi arXiv:2503.19488). A site's number counts its element's sites in the structure's order. The gradients are calculated with harder PAW data than usual, which can change the gradients at elements other than Bi by about a tenth.", "Spin–orbit coupling is left out, which can move the gradients at and beside Bi. In our tests it moved some heavy elements' by next to nothing, and Bi's in Bi₂Se₃ by over half.", "The remaining notes are on the crystal's structure and ground state.", "Nearly all the compounds of Fr from which the hull is built are copies of like elements' compounds, so a missing competing phase is likelier than usual.", "With spin–orbit coupling a gap in r²SCAN is usually too narrow, so it needn't be nearer the real one than the gap without."], "structure": {"cell": {"a": 5.191, "c": 27.11}, "sites": [["Fr", "3a", 0, 0, 0], ["Bi", "3b", 0, 0, 0.5], ["S", "6c", 0, 0, 0.2371], ["O", "6c", 0, 0, 0.2906], ["O", "18f", 0.003, 0.2715, 0.218]], "relaxed_in": "r²SCAN", "starting_structure": "a guess, made by putting other elements into another crystal's structure, with its cell estimated from like compounds, by learned potentials and a fit to DFT's volumes"}, "values": {"sites": {"Fr": {"Vzz_1e21_V_per_m2": 12.8, "asymmetry": 0.0}, "Bi": {"Vzz_1e21_V_per_m2": -1.36, "asymmetry": 0.0, "Vzz_axis": "along c", "isotope": "209Bi", "quadrupole_coupling_size_MHz": 13.8, "highest_NQR_line_MHz": 2.3}, "S": {"Vzz_1e21_V_per_m2": -2.86, "asymmetry": 0.0, "isotope": "33S", "quadrupole_coupling_size_MHz": 4.8, "highest_NQR_line_MHz": 2.4}, "O1": {"Vzz_1e21_V_per_m2": 12.7, "asymmetry": 0.0, "isotope": "17O", "quadrupole_coupling_size_MHz": 7.84, "highest_NQR_line_MHz": 2.35}, "O2": {"Vzz_1e21_V_per_m2": 13.9, "asymmetry": 0.21, "isotope": "17O", "quadrupole_coupling_size_MHz": 8.63, "highest_NQR_line_MHz": 2.57}}}, "ground_state": {"method": "r²SCAN", "program": "dft", "energy_above_hull_meV_per_atom": 0, "magnetic_order": "none"}, "notes_on_the_results": {"notes": ["By Löwdin's projections, Bi's p orbital along the axis of Vzz holds 0.45 electrons, and the two across it 0.43 each on average. These counts move charge from anions to cations, so they compare only between sites with like neighbours, and to about 0.03 electron. In our tests an imbalance of under 0.2 electron followed the gradient poorly.", "The remaining notes are on the crystal's structure and ground state.", "Without spin–orbit coupling, a wide gap in r²SCAN of an oxide of Bi is typically within about 10% of the measured edge of absorption."]}, "run_times": {"this_property": ["r²SCAN single point with electric field gradients (12 atoms, 196 k-points, 800 eV cutoff): 41 s on 4 vCPUs (Intel Xeon).", "r²SCAN single point (12 atoms, 196 k-points): 30 s on 4 vCPUs (Intel Xeon).", "Together these used 4.7 vCPU-minutes."]}}